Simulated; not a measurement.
{"formula": "La3Rh2Ga4", "space_group": "C2/m", "property": "orbital make-up of the electronic states", "method": {"name": "r²SCAN, with Löwdin's projections of the states", "program": "our DFT code", "known_error": "In our tests on 61 crystals, our DFT code and VASP agreed within 0.05 eV on a centre and 1 point on a share nine times in ten, but another choice of orbitals often changes a share by 10 to 60% of itself, and typically moves a centre by 0.1 eV, or by 0.3 for an early metal's d and 0.7 for a metal's p."}, "notes": ["Our DFT code projects the states on free atoms' orbitals, made orthogonal by Löwdin's method, and our own script averages over energy, so counts and shares are approximate.", "A shell's centre is the mean energy of the middle 80% of its filled states, over all its element's atoms, and its marks are the means around their 10% and 90% points. Its count includes its share of the bonds, so a formally empty shell has one too.", "Energies are from the Fermi level, and states are counted down to −12 eV, or −17 for La 5d, Ga 4s and Ga 4p. A shell may have gaps between its marks, so its centre is a mean and needn't be a level. Weight in a distant band can pull a mark far out, and the centre too.", "Densities of states are of both spins, and are converged to about 5%, except beside narrow peaks and in dips. Those at the Fermi level are averaged over about 0.1 eV, so beside a steep edge they take in its tail.", "The rest of the states lies in shells that aren't named, such as most elements' outer s, or in no orbital, as between the atoms. Most metals' empty p shells aren't projected on, so their neighbours' counts and shares take in part of that weight.", "The d shell of La is wide enough to take in part of the neighbours' states, so its weight in the filled states and at the Fermi level can be too high.", "The f shell of La is empty in the free atom, so its count is mixed in from other states, and its weight in the filled states and at the Fermi level depends much on the projection."], "values": {"filled_shells": {"La 5d": {"electrons_per_atom": 2.1, "centre_eV": -2.24, "lower_mark_eV": -6.4, "upper_mark_eV": -0.3}, "La 4f": {"electrons_per_atom": 0.2, "centre_eV": -1.54, "lower_mark_eV": -4.3, "upper_mark_eV": -0.2}, "Rh 4d": {"electrons_per_atom": 8.3, "centre_eV": -2.59, "lower_mark_eV": -4.0, "upper_mark_eV": -1.3}, "Ga 4s": {"electrons_per_atom": 1.2, "centre_eV": -6.42, "lower_mark_eV": -7.6, "upper_mark_eV": -3.1}, "Ga 4p": {"electrons_per_atom": 2.0, "centre_eV": -2.21, "lower_mark_eV": -5.2, "upper_mark_eV": -0.5}}, "states_at_the_fermi_level_per_eV_per_atom": 0.72, "mean_states_per_eV_per_atom_in_ranges_from_the_fermi_level": {"−1.5 to 0 eV": 0.66, "−0.3 to 0 eV": 0.63, "0 to 0.3 eV": 0.71, "0 to 1.5 eV": 0.72}, "shares_at_the_fermi_level_percent": {"La 5d": 43, "Ga 4p": 28, "Rh 4d": 15, "La 4f": 4, "Ga 4s": 3, "the rest": 6}, "states_at_the_fermi_level_per_eV_per_atom_of_its_element": {"La 5d": 0.93, "La 4f": 0.094, "Rh 4d": 0.48, "Ga 4s": 0.056, "Ga 4p": 0.44}}, "structure": {"cell": {"a": 10.696, "b": 4.578, "c": 8.422, "beta": 102.31}, "sites": [["La", "2a", 0, 0, 0], ["La", "4i", 0.3879, 0, 0.3002], ["Rh", "4i", 0.3102, 0, 0.6283], ["Ga", "4i", 0.1077, 0, 0.4108], ["Ga", "4i", 0.2827, 0, 0.9163]], "relaxed_in": "r²SCAN", "starting_structure": "a calculated one from the Alexandria database"}, "ground_state": {"method": "r²SCAN", "program": "our DFT code", "energy_above_hull_meV_per_atom": 72, "magnetic_order": "none"}, "notes_on_the_results": {"notes": ["Within 1.5 eV of the Fermi level the density of states, per eV and atom and averaged over about 0.1 eV, is highest (0.94) at +0.80 eV. Within 1.5 eV of the Fermi level it is lowest (0.43) at −0.40 eV."]}, "run_times": {"this_property": ["Our DFT code, r²SCAN single point with density of states (9 atoms, 405 k-points, 2,048-point k-mesh for the density of states): 34 s on 16 vCPUs (AMD EPYC)."]}}